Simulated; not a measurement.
{"formula": "VB3", "space_group": "R-3m", "property": "plasma frequency and Fermi velocity", "method": {"name": "r²SCAN", "program": "The DFT code and BoltzTraP2 26.3.1", "known_error": "In our tests on 28 metals, its plasma frequencies missed the measured ones by 13% in the median and were mostly too high, most of all in the magnets Fe and FeSn, at 1.7 and 2.6 times the measured."}, "notes": ["BoltzTraP2 interpolated the bands from 14730 irreducible k-points. The sums over the Fermi surface are at 300 K, without spin–orbit coupling. The plasma frequency is Drude's, unscreened. All electrons are taken to have one mean free path λ, which isn't calculated. Correlations that make electrons heavier are left out."], "caution": "The crystal's structure or ground state is in some doubt; see the notes after the results.", "values": {"plasma_frequency_eV": 2.4, "rms_fermi_velocity_1e5_m_per_s": 3.74, "resistivity_times_mean_free_path_1e-16_ohm_m2": 35.3, "lowest_plasma_frequency_eV": 2.22, "highest_plasma_frequency_eV": 2.73, "resistivity_times_mean_free_path_along_best_axis_1e-16_ohm_m2": 33.3, "resistivity_times_mean_free_path_along_worst_axis_1e-16_ohm_m2": 36.3}, "structure": {"cell": {"a": 2.934, "c": 24.955}, "sites": [["V", "6c", 0, 0, 0.0603], ["B", "6c", 0, 0, 0.1461], ["B", "6c", 0, 0, 0.215], ["B", "6c", 0, 0, 0.334]], "relaxed_in": "r²SCAN", "starting_structure": "a calculated one from the Open Quantum Materials Database"}, "ground_state": {"method": "r²SCAN", "program": "dft", "energy_above_hull_meV_per_atom": 51, "magnetic_order": "none"}, "notes_on_the_results": {"notes": ["The plasma frequency is 2.22 eV in the ab plane and 2.73 along c, with a root mean square of 2.40. On their own k-mesh, these sums have 0.12 states per eV and atom at the Fermi level.", "The resistivity times λ is 36.3 × 10⁻¹⁶ Ω m² in the ab plane and 33.3 along c, with a harmonic mean of 35.3.", "The remaining notes are on the crystal's structure and ground state.", "Another structure of this formula, one from OQMD in space group C2/m, lies 16 meV per atom below the crystal."]}, "run_times": {"this_property": ["r²SCAN single point with band energies, 7 runs (8 atoms, 784 k-points): from 9 s (bands at 130 k-points) to 16 s (bands at 338 k-points) on 4 vCPUs (AMD EPYC), summing to 95 s.", "r²SCAN single point with band energies, 11 runs (8 atoms, 784 k-points): from 9 s (bands at 910 k-points) to 16 s (bands at 2,455 k-points) on 16 vCPUs (AMD EPYC), summing to 2.5 min.", "BoltzTraP2, band interpolation and Boltzmann transport, 4 runs (8 atoms, 7 bands): from 6 s (130 irreducible k-points) to 46 s (2,475 irreducible k-points) on 4 vCPUs (AMD EPYC), summing to 67 s.", "BoltzTraP2, band interpolation and Boltzmann transport, 2 runs (8 atoms, 7 bands): 3.3 min (6,272 irreducible k-points) and 21 min (14,730 irreducible k-points) on 32 vCPUs.", "Together these used 14 vCPU-hours."]}}